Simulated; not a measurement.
{"material": "amorphous Sc₀.₉Y₀.₁O₁.₅ on 4H-SiC", "family": "amorphous insulators on GaN and silicon carbide", "design": {"channel": "4H-SiC", "host": "Sc", "guest": "Y", "share": 0.1, "nitrogen": 0}, "what": "one periodic stack of partly crystallised Sc₀.₉Y₀.₁O₁.₅ and 4H-SiC(0001), with two interfaces", "formula": "Sc36Y4C120H24O72Si120", "method": "Quenched from the melt with the learned potential PET-MAD, and partly relaxed in r²SCAN with the channel's inner planes held. The barriers use this stack's line-up, HSE06 edges for the channel, and dielectric-dependent PBE0 edges for the vibrating glass. The channel is two mirrored halves, whose backs are capped with hydrogen and face each other across a gap.", "check_against_measurements": {"summary": "Barriers for holes were compared with 18 photoemission values from three groups, mostly of simple oxides on GaN. A change of insulator within one group's values was 0.63 eV off, against 1.03 eV for predicting no change, but among the metal oxides alone it was hardly better than predicting no change. Barriers for electrons failed the same check (1.6 eV off, no better than no change), and oxynitrides, the interface's own dipole and the other properties are unchecked.", "properties": {"barrier for holes": {"bar": "missed, with an error in a change of 0.63 eV, where 0.5 was allowed and predicting no change gives 1.03", "least_change_taken_as_resolved": "0.65 eV"}}, "failed": {"barrier for electrons": "an error in a change of 1.63 eV, against a bar of 0.50 and 1.60 for predicting no change"}}, "known_limit": "Against 12 measured cases on GaN and SiC, ten of this method's conduction edges were within about 0.8 eV, as often high as low. MgO's was about 3 eV too low, and that of an oxide of Al and Ti 1.5 eV too high. So a change in the barrier for electrons between insulators was no better than predicting none.", "caveats": ["By our own rule, a cell is partly crystallised if its cations' strongest Bragg peak is over half a perfect crystal's. Glassy ones have 0.15 to 0.4 of it, and some lie between.", "The hybrid's gaps of these glasses can miss those of real films by about 2 eV either way. Silica's is 9.9 eV against a measured 8.9 (Afanas'ev and Stesmans, 2000), and MgO's barriers on GaN are 2.3 eV for holes and 0.1 for electrons, against a measured 1.2 and 2.8 (Supardan and colleagues, 2019)."], "quench_ps": 13.8, "partly_crystallised": true, "strongest_bragg_peak_of_the_cations": 0.525, "barriers_ev": {"electrons": 0.379, "holes": 2.443}, "r2scan_gap_at_one_k_point_ev": 2.747, "largest_force_left_ev_angstrom": 0.105, "structure_from_learned_potential": {"lattice_angstrom": [[9.228, 5.328, 0.0], [-9.228, 5.328, 0.0], [0.0, 0.0, 43.615]], "sites_fractional": [["Si", 0.9985, 0.5035, 0.6293], ["Si", 0.1653, 0.8348, 0.6289], ["Si", 0.9996, 0.9971, 0.6278], ["Si", 0.1683, 0.3403, 0.6267], ["Si", 0.3315, 0.6712, 0.629], ["Si", 0.3321, 0.1702, 0.6287], ["Si", 0.499, 0.506, 0.6292], ["Si", 0.665, 0.836, 0.6295], ["Si", 0.5004, 0.005, 0.6287], ["Si", 0.6659, 0.3373, 0.6289], ["Si", 0.8315, 0.6692, 0.6294], ["Si", 0.8355, 0.1694, 0.6282], ["C", 0.1661, 0.6692, 0.6142], ["C", 0.333, 0.0031, 0.6146], ["C", 0.166, 0.1695, 0.614], ["C", 0.3346, 0.5065, 0.6138], ["C", 0.499, 0.8373, 0.6148], ["C", 0.499, 0.3376, 0.6148], ["C", 0.6651, 0.6701, 0.6143], ["C", 0.8326, 0.001, 0.6144], ["C", 0.6676, 0.1699, 0.6146], ["C", 0.8317, 0.5021, 0.6145], ["C", 0.9997, 0.8324, 0.6136], ["C", 0.9993, 0.3366, 0.6138], ["Si", 0.1665, 0.6671, 0.5709], ["Si", 0.3331, 0.0003, 0.5709], ["Si", 0.1666, 0.167, 0.5707], ["Si", 0.3339, 0.5015, 0.5706], ["Si", 0.4997, 0.8339, 0.571], ["Si", 0.4999, 0.3344, 0.571], ["Si", 0.6663, 0.6672, 0.571], ["Si", 0.8329, 0.9998, 0.5709], ["Si", 0.6668, 0.1672, 0.5709], ["Si", 0.833, 0.5004, 0.5711], ["Si", 0.9998, 0.8327, 0.5707], ["Si", 0.9996, 0.3339, 0.5706], ["C", 0.1667, 0.5, 0.5563], ["C", 0.3333, 0.8333, 0.5563], ["C", 0.1667, 1.0, 0.5563], ["C", 0.3333, 0.3333, 0.5563], ["C", 0.5, 0.6667, 0.5563], ["C", 0.5, 0.1667, 0.5563], ["C", 0.6667, 0.5, 0.5563], ["C", 0.8333, 0.8333, 0.5563], ["C", 0.6667, 1.0, 0.5563], ["C", 0.8333, 0.3333, 0.5563], ["C", 0.0, 0.6667, 0.5563], ["C", 0.0, 0.1667, 0.5563], ["Si", 0.1667, 0.5, 0.5129], ["Si", 0.3333, 0.8333, 0.5129], ["Si", 0.1667, 1.0, 0.5129], ["Si", 0.3333, 0.3333, 0.5129], ["Si", 0.5, 0.6667, 0.5129], ["Si", 0.5, 0.1667, 0.5129], ["Si", 0.6667, 0.5, 0.5129], ["Si", 0.8333, 0.8333, 0.5129], ["Si", 0.6667, 1.0, 0.5129], ["Si", 0.8333, 0.3333, 0.5129], ["Si", 0.0, 0.6667, 0.5129], ["Si", 0.0, 0.1667, 0.5129], ["C", 0.1667, 0.6667, 0.4984], ["C", 0.3333, 0.0, 0.4984], ["C", 0.1667, 0.1667, 0.4984], ["C", 0.3333, 0.5, 0.4984], ["C", 0.5, 0.8333, 0.4984], ["C", 0.5, 0.3333, 0.4984], ["C", 0.6667, 0.6667, 0.4984], ["C", 0.8333, 0.0, 0.4984], ["C", 0.6667, 0.1667, 0.4984], ["C", 0.8333, 0.5, 0.4984], ["C", 0.0, 0.8333, 0.4984], ["C", 0.0, 0.3333, 0.4984], ["Si", 0.1667, 0.6667, 0.4551], ["Si", 0.3333, 0.0, 0.4551], ["Si", 0.1667, 0.1667, 0.4551], ["Si", 0.3333, 0.5, 0.4551], ["Si", 0.5, 0.8333, 0.4551], ["Si", 0.5, 0.3333, 0.4551], ["Si", 0.6667, 0.6667, 0.4551], ["Si", 0.8333, 0.0, 0.4551], ["Si", 0.6667, 0.1667, 0.4551], ["Si", 0.8333, 0.5, 0.4551], ["Si", 0.0, 0.8333, 0.4551], ["Si", 0.0, 0.3333, 0.4551], ["C", 1.0, 0.5, 0.4408], ["C", 0.1667, 0.8333, 0.4408], ["C", 0.0, 0.0, 0.4408], ["C", 0.1667, 0.3333, 0.4408], ["C", 0.3333, 0.6667, 0.4408], ["C", 0.3333, 0.1667, 0.4408], ["C", 0.5, 0.5, 0.4408], ["C", 0.6667, 0.8333, 0.4408], ["C", 0.5, 1.0, 0.4408], ["C", 0.6667, 0.3333, 0.4408], ["C", 0.8333, 0.6667, 0.4408], ["C", 0.8333, 0.1667, 0.4408], ["Si", 1.0, 0.5, 0.3974], ["Si", 0.1667, 0.8333, 0.3974], ["Si", 0.0, 0.0, 0.3974], ["Si", 0.1667, 0.3333, 0.3974], ["Si", 0.3333, 0.6667, 0.3974], ["Si", 0.3333, 0.1667, 0.3974], ["Si", 0.5, 0.5, 0.3974], ["Si", 0.6667, 0.8333, 0.3974], ["Si", 0.5, 1.0, 0.3974], ["Si", 0.6667, 0.3333, 0.3974], ["Si", 0.8333, 0.6667, 0.3974], ["Si", 0.8333, 0.1667, 0.3974], ["C", 0.1667, 0.6667, 0.3829], ["C", 0.3333, 0.0, 0.3829], ["C", 0.1667, 0.1667, 0.3829], ["C", 0.3333, 0.5, 0.3829], ["C", 0.5, 0.8333, 0.3829], ["C", 0.5, 0.3333, 0.3829], ["C", 0.6667, 0.6667, 0.3829], ["C", 0.8333, 0.0, 0.3829], ["C", 0.6667, 0.1667, 0.3829], ["C", 0.8333, 0.5, 0.3829], ["C", 0.0, 0.8333, 0.3829], ["C", 0.0, 0.3333, 0.3829], ["H", 0.1667, 0.6667, 0.3584], ["H", 0.3333, 0.0, 0.3584], ["H", 0.1667, 0.1667, 0.3584], ["H", 0.3333, 0.5, 0.3584], ["H", 0.5, 0.8333, 0.3584], ["H", 0.5, 0.3333, 0.3584], ["H", 0.6667, 0.6667, 0.3584], ["H", 0.8333, 0.0, 0.3584], ["H", 0.6667, 0.1667, 0.3584], ["H", 0.8333, 0.5, 0.3584], ["H", 0.0, 0.8333, 0.3584], ["H", 0.0, 0.3333, 0.3584], ["Si", 0.9977, 0.5034, 1.0], ["Si", 0.1666, 0.835, 0.001], ["Si", 0.0003, 0.0034, 0.9994], ["Si", 0.1669, 0.3353, 0.0002], ["Si", 0.3286, 0.6654, 0.9997], ["Si", 0.3328, 0.1665, 0.9995], ["Si", 0.4986, 0.5042, 0.9997], ["Si", 0.6658, 0.8345, 0.0004], ["Si", 0.5008, 0.0028, 0.9992], ["Si", 0.6656, 0.3343, 0.0001], ["Si", 0.8293, 0.6654, 0.9996], ["Si", 0.8328, 0.1665, 0.9994], ["C", 0.1648, 0.6675, 0.0149], ["C", 0.3343, 0.0015, 0.0145], ["C", 0.1671, 0.1683, 0.0143], ["C", 0.332, 0.5014, 0.0147], ["C", 0.4976, 0.8338, 0.0135], ["C", 0.4986, 0.3354, 0.0135], ["C", 0.6655, 0.6681, 0.0146], ["C", 0.8332, 0.001, 0.0144], ["C", 0.6671, 0.168, 0.0142], ["C", 0.8311, 0.5007, 0.0146], ["C", 0.9977, 0.8342, 0.0136], ["C", 0.9989, 0.3351, 0.0135], ["Si", 0.1664, 0.6667, 0.0579], ["Si", 0.3338, 0.0004, 0.0577], ["Si", 0.1668, 0.1669, 0.0576], ["Si", 0.3332, 0.5002, 0.0577], ["Si", 0.4994, 0.8334, 0.0573], ["Si", 0.4996, 0.3337, 0.0573], ["Si", 0.6665, 0.6668, 0.0577], ["Si", 0.8335, 0.0002, 0.0576], ["Si", 0.6668, 0.1668, 0.0575], ["Si", 0.8329, 0.5001, 0.0577], ["Si", 0.9993, 0.8335, 0.0574], ["Si", 0.9996, 0.3336, 0.0573], ["C", 0.1667, 0.5, 0.072], ["C", 0.3333, 0.8333, 0.072], ["C", 0.1667, 1.0, 0.072], ["C", 0.3333, 0.3333, 0.072], ["C", 0.5, 0.6667, 0.072], ["C", 0.5, 0.1667, 0.072], ["C", 0.6667, 0.5, 0.072], ["C", 0.8333, 0.8333, 0.072], ["C", 0.6667, 1.0, 0.072], ["C", 0.8333, 0.3333, 0.072], ["C", 0.0, 0.6667, 0.072], ["C", 0.0, 0.1667, 0.072], ["Si", 0.1667, 0.5, 0.1155], ["Si", 0.3333, 0.8333, 0.1155], ["Si", 0.1667, 1.0, 0.1155], ["Si", 0.3333, 0.3333, 0.1155], ["Si", 0.5, 0.6667, 0.1155], ["Si", 0.5, 0.1667, 0.1155], ["Si", 0.6667, 0.5, 0.1155], ["Si", 0.8333, 0.8333, 0.1155], ["Si", 0.6667, 1.0, 0.1155], ["Si", 0.8333, 0.3333, 0.1155], ["Si", 0.0, 0.6667, 0.1155], ["Si", 0.0, 0.1667, 0.1155], ["C", 0.1667, 0.6667, 0.1299], ["C", 0.3333, 0.0, 0.1299], ["C", 0.1667, 0.1667, 0.1299], ["C", 0.3333, 0.5, 0.1299], ["C", 0.5, 0.8333, 0.1299], ["C", 0.5, 0.3333, 0.1299], ["C", 0.6667, 0.6667, 0.1299], ["C", 0.8333, 0.0, 0.1299], ["C", 0.6667, 0.1667, 0.1299], ["C", 0.8333, 0.5, 0.1299], ["C", 0.0, 0.8333, 0.1299], ["C", 0.0, 0.3333, 0.1299], ["Si", 0.1667, 0.6667, 0.1732], ["Si", 0.3333, 0.0, 0.1732], ["Si", 0.1667, 0.1667, 0.1732], ["Si", 0.3333, 0.5, 0.1732], ["Si", 0.5, 0.8333, 0.1732], ["Si", 0.5, 0.3333, 0.1732], ["Si", 0.6667, 0.6667, 0.1732], ["Si", 0.8333, 0.0, 0.1732], ["Si", 0.6667, 0.1667, 0.1732], ["Si", 0.8333, 0.5, 0.1732], ["Si", 0.0, 0.8333, 0.1732], ["Si", 0.0, 0.3333, 0.1732], ["C", 1.0, 0.5, 0.1875], ["C", 0.1667, 0.8333, 0.1875], ["C", 0.0, 0.0, 0.1875], ["C", 0.1667, 0.3333, 0.1875], ["C", 0.3333, 0.6667, 0.1875], ["C", 0.3333, 0.1667, 0.1875], ["C", 0.5, 0.5, 0.1875], ["C", 0.6667, 0.8333, 0.1875], ["C", 0.5, 1.0, 0.1875], ["C", 0.6667, 0.3333, 0.1875], ["C", 0.8333, 0.6667, 0.1875], ["C", 0.8333, 0.1667, 0.1875], ["Si", 1.0, 0.5, 0.2309], ["Si", 0.1667, 0.8333, 0.2309], ["Si", 0.0, 0.0, 0.2309], ["Si", 0.1667, 0.3333, 0.2309], ["Si", 0.3333, 0.6667, 0.2309], ["Si", 0.3333, 0.1667, 0.2309], ["Si", 0.5, 0.5, 0.2309], ["Si", 0.6667, 0.8333, 0.2309], ["Si", 0.5, 1.0, 0.2309], ["Si", 0.6667, 0.3333, 0.2309], ["Si", 0.8333, 0.6667, 0.2309], ["Si", 0.8333, 0.1667, 0.2309], ["C", 0.1667, 0.6667, 0.2454], ["C", 0.3333, 0.0, 0.2454], ["C", 0.1667, 0.1667, 0.2454], ["C", 0.3333, 0.5, 0.2454], ["C", 0.5, 0.8333, 0.2454], ["C", 0.5, 0.3333, 0.2454], ["C", 0.6667, 0.6667, 0.2454], ["C", 0.8333, 0.0, 0.2454], ["C", 0.6667, 0.1667, 0.2454], ["C", 0.8333, 0.5, 0.2454], ["C", 0.0, 0.8333, 0.2454], ["C", 0.0, 0.3333, 0.2454], ["H", 0.1667, 0.6667, 0.2699], ["H", 0.3333, 0.0, 0.2699], ["H", 0.1667, 0.1667, 0.2699], ["H", 0.3333, 0.5, 0.2699], ["H", 0.5, 0.8333, 0.2699], ["H", 0.5, 0.3333, 0.2699], ["H", 0.6667, 0.6667, 0.2699], ["H", 0.8333, 0.0, 0.2699], ["H", 0.6667, 0.1667, 0.2699], ["H", 0.8333, 0.5, 0.2699], ["H", 0.0, 0.8333, 0.2699], ["H", 0.0, 0.3333, 0.2699], ["O", 0.8426, 0.1723, 0.6666], ["O", 0.7914, 0.161, 0.7859], ["O", 0.6273, 0.1919, 0.8384], ["O", 0.3309, 0.6755, 0.6674], ["O", 0.6726, 0.8397, 0.9023], ["O", 0.5539, 0.0482, 0.9023], ["Sc", 0.8088, 0.0045, 0.7549], ["Sc", 0.0139, 0.1874, 0.9324], ["O", 0.9874, 0.1864, 0.7373], ["O", 0.9401, 0.3519, 0.8456], ["O", 0.4925, 0.679, 0.7187], ["O", 0.8122, 0.6512, 0.962], ["Sc", 0.1589, 0.9886, 0.9338], ["O", 0.7887, 0.0448, 0.8432], ["O", 0.3094, 0.6511, 0.9621], ["O", 0.938, 0.853, 0.8492], ["O", 0.4908, 0.5443, 0.9037], ["Sc", 0.2384, 0.2027, 0.8764], ["O", 0.2837, 0.0454, 0.8427], ["Sc", 0.4536, 0.1984, 0.8161], ["Y", 0.1587, 0.6305, 0.8085], ["O", 0.8265, 0.6822, 0.7791], ["O", 0.4915, 0.5104, 0.6673], ["Sc", 0.324, 0.4981, 0.9331], ["Y", 0.3298, 0.9188, 0.8748], ["Sc", 0.0043, 0.3767, 0.7516], ["O", 0.9859, 0.5295, 0.9034], ["Y", 0.0294, 0.1636, 0.6901], ["O", 0.6545, 0.8343, 0.6674], ["O", 0.2918, 0.6495, 0.9027], ["Sc", 0.6107, 0.9916, 0.8172], ["O", 0.013, 0.0189, 0.9617], ["O", 0.9884, 0.6765, 0.7301], ["O", 0.3071, 0.2211, 0.7915], ["O", 0.1355, 0.8439, 0.7897], ["O", 0.3319, 0.1142, 0.904], ["O", 0.3326, 0.1687, 0.6666], ["O", 0.1523, 0.5108, 0.7218], ["O", 0.2764, 0.536, 0.8422], ["Sc", 0.3039, 0.0056, 0.6957], ["Sc", 0.9622, 0.2052, 0.818], ["Sc", 0.9872, 0.8414, 0.753], ["O", 0.1717, 0.8375, 0.6667], ["O", 0.6643, 0.3333, 0.9623], ["Sc", 0.7313, 0.2065, 0.878], ["O", 0.6538, 0.8502, 0.7872], ["Sc", 0.3187, 0.4023, 0.8151], ["O", 0.1727, 0.3475, 0.9014], ["O", 0.8422, 0.1309, 0.9034], ["O", 0.332, 0.7428, 0.777], ["O", 0.4965, 0.521, 0.9621], ["Sc", 0.4766, 0.6934, 0.7641], ["Sc", 0.8582, 0.963, 0.8763], ["O", 0.8233, 0.674, 0.6661], ["Sc", 0.1201, 0.4886, 0.8754], ["Sc", 0.6145, 0.4882, 0.8731], ["O", 0.5024, 0.1613, 0.7202], ["Sc", 0.6965, 0.6947, 0.8089], ["O", 0.613, 0.6573, 0.8502], ["O", 0.4678, 0.8559, 0.8476], ["O", 0.1696, 0.3376, 0.9624], ["O", 0.5156, 0.0165, 0.9614], ["O", 0.7835, 0.628, 0.9035], ["Sc", 0.6337, 0.1788, 0.7576], ["O", 0.1743, 0.3528, 0.6643], ["Sc", 0.6673, 0.9914, 0.9329], ["O", 0.2863, 0.3234, 0.7198], ["Sc", 0.1126, 0.6585, 0.6976], ["O", 0.1688, 0.8368, 0.9635], ["Sc", 0.1792, 0.1923, 0.7565], ["O", 0.3337, 0.153, 0.9619], ["O", 0.9541, 0.488, 0.7843], ["O", 0.4901, 0.555, 0.7916], ["Y", 0.497, 0.3496, 0.6998], ["O", 0.1347, 0.3566, 0.7876], ["Sc", 0.4713, 0.693, 0.8716], ["O", 0.6573, 0.3279, 0.6667], ["O", 0.4747, 0.0439, 0.7877], ["O", 0.426, 0.3406, 0.8486], ["O", 0.9933, 0.5178, 0.9624], ["O", 0.0015, 0.512, 0.6662], ["Sc", 0.3086, 0.5048, 0.6965], ["O", 0.5061, 0.0124, 0.6673], ["Sc", 0.3031, 0.9077, 0.7615], ["Sc", 0.7136, 0.711, 0.6971], ["O", 0.0022, 0.9902, 0.6647], ["O", 0.6662, 0.836, 0.9627], ["O", 0.32, 0.8436, 0.7174], ["O", 0.6545, 0.0189, 0.7263], ["O", 0.6653, 0.3351, 0.9016], ["Sc", 0.8017, 0.5191, 0.7513], ["O", 0.0513, 0.0548, 0.9027], ["O", 0.8427, 0.874, 0.727], ["O", 0.1328, 0.8228, 0.9055], ["O", 0.1311, 0.6939, 0.8527], ["O", 0.835, 0.1545, 0.9617], ["Sc", 0.6656, 0.6813, 0.933], ["O", 0.7866, 0.531, 0.8444], ["O", 0.9924, 0.0192, 0.7826], ["O", 0.8052, 0.3316, 0.7305], ["O", 0.1909, 0.0117, 0.7351], ["Sc", 0.1556, 0.6767, 0.9342], ["Sc", 0.9585, 0.6895, 0.8728], ["Sc", 0.7975, 0.3884, 0.8172], ["O", 0.6457, 0.3437, 0.784], ["Sc", 0.6969, 0.1956, 0.693], ["O", 0.1066, 0.1718, 0.8406], ["Sc", 0.5077, 0.1775, 0.9321], ["Sc", 0.0962, 0.9797, 0.819], ["O", 0.6633, 0.5338, 0.7233], ["Sc", 0.5021, 0.852, 0.696], ["Sc", 0.8174, 0.4887, 0.9327]]}, "structure_after_r2scan": {"lattice_angstrom": [[9.228, 5.328, 0.0], [-9.228, 5.328, 0.0], [0.0, 0.0, 43.615]], "sites_fractional": [["Si", 0.9992, 0.501, 0.629], ["Si", 0.1657, 0.8321, 0.6287], ["Si", 0.9996, 0.9947, 0.6276], ["Si", 0.1692, 0.3379, 0.6262], ["Si", 0.3321, 0.6683, 0.6288], ["Si", 0.3323, 0.1669, 0.6287], ["Si", 0.5001, 0.5029, 0.629], ["Si", 0.6661, 0.8332, 0.6292], ["Si", 0.5013, 0.0021, 0.6286], ["Si", 0.667, 0.3344, 0.6287], ["Si", 0.8324, 0.6665, 0.629], ["Si", 0.837, 0.1672, 0.628], ["C", 0.1667, 0.6669, 0.6141], ["C", 0.3338, 0.0006, 0.6146], ["C", 0.1665, 0.1671, 0.614], ["C", 0.3358, 0.5042, 0.6137], ["C", 0.4998, 0.8347, 0.6148], ["C", 0.4997, 0.3347, 0.6149], ["C", 0.6661, 0.6676, 0.6143], ["C", 0.8331, 0.9987, 0.6143], ["C", 0.6686, 0.1676, 0.6146], ["C", 0.8323, 0.4997, 0.6144], ["C", 0.0002, 0.8305, 0.6136], ["C", 0.0003, 0.3346, 0.6136], ["Si", 0.1666, 0.6666, 0.5709], ["Si", 0.3333, 0.9999, 0.5709], ["Si", 0.1667, 0.1665, 0.5706], ["Si", 0.3341, 0.5012, 0.5705], ["Si", 0.4998, 0.8334, 0.571], ["Si", 0.5, 0.3339, 0.571], ["Si", 0.6664, 0.6667, 0.571], ["Si", 0.833, 0.9994, 0.5708], ["Si", 0.6671, 0.1668, 0.5709], ["Si", 0.8331, 0.4999, 0.571], ["Si", 1.0, 0.8323, 0.5706], ["Si", 0.9996, 0.3335, 0.5705], ["C", 0.1667, 0.5, 0.5563], ["C", 0.3333, 0.8333, 0.5563], ["C", 0.1667, 1.0, 0.5563], ["C", 0.3333, 0.3333, 0.5563], ["C", 0.5, 0.6667, 0.5563], ["C", 0.5, 0.1667, 0.5563], ["C", 0.6667, 0.5, 0.5563], ["C", 0.8333, 0.8333, 0.5563], ["C", 0.6667, 1.0, 0.5563], ["C", 0.8333, 0.3333, 0.5563], ["C", 0.0, 0.6667, 0.5563], ["C", 0.0, 0.1667, 0.5563], ["Si", 0.1667, 0.5, 0.5129], ["Si", 0.3333, 0.8333, 0.5129], ["Si", 0.1667, 1.0, 0.5129], ["Si", 0.3333, 0.3333, 0.5129], ["Si", 0.5, 0.6667, 0.5129], ["Si", 0.5, 0.1667, 0.5129], ["Si", 0.6667, 0.5, 0.5129], ["Si", 0.8333, 0.8333, 0.5129], ["Si", 0.6667, 1.0, 0.5129], ["Si", 0.8333, 0.3333, 0.5129], ["Si", 0.0, 0.6667, 0.5129], ["Si", 0.0, 0.1667, 0.5129], ["C", 0.1667, 0.6667, 0.4984], ["C", 0.3333, 0.0, 0.4984], ["C", 0.1667, 0.1667, 0.4984], ["C", 0.3333, 0.5, 0.4984], ["C", 0.5, 0.8333, 0.4984], ["C", 0.5, 0.3333, 0.4984], ["C", 0.6667, 0.6667, 0.4984], ["C", 0.8333, 0.0, 0.4984], ["C", 0.6667, 0.1667, 0.4984], ["C", 0.8333, 0.5, 0.4984], ["C", 0.0, 0.8333, 0.4984], ["C", 0.0, 0.3333, 0.4984], ["Si", 0.1667, 0.6667, 0.4551], ["Si", 0.3333, 0.0, 0.4551], ["Si", 0.1667, 0.1667, 0.4551], ["Si", 0.3333, 0.5, 0.4551], ["Si", 0.5, 0.8333, 0.4551], ["Si", 0.5, 0.3333, 0.4551], ["Si", 0.6667, 0.6667, 0.4551], ["Si", 0.8333, 0.0, 0.4551], ["Si", 0.6667, 0.1667, 0.4551], ["Si", 0.8333, 0.5, 0.4551], ["Si", 0.0, 0.8333, 0.4551], ["Si", 0.0, 0.3333, 0.4551], ["C", 1.0, 0.5, 0.4408], ["C", 0.1667, 0.8333, 0.4408], ["C", 0.0, 0.0, 0.4408], ["C", 0.1667, 0.3333, 0.4408], ["C", 0.3333, 0.6667, 0.4408], ["C", 0.3333, 0.1667, 0.4408], ["C", 0.5, 0.5, 0.4408], ["C", 0.6667, 0.8333, 0.4408], ["C", 0.5, 1.0, 0.4408], ["C", 0.6667, 0.3333, 0.4408], ["C", 0.8333, 0.6667, 0.4408], ["C", 0.8333, 0.1667, 0.4408], ["Si", 1.0, 0.5, 0.3974], ["Si", 0.1667, 0.8333, 0.3974], ["Si", 0.0, 0.0, 0.3974], ["Si", 0.1667, 0.3333, 0.3974], ["Si", 0.3333, 0.6667, 0.3974], ["Si", 0.3333, 0.1667, 0.3974], ["Si", 0.5, 0.5, 0.3974], ["Si", 0.6667, 0.8333, 0.3974], ["Si", 0.5, 1.0, 0.3974], ["Si", 0.6667, 0.3333, 0.3974], ["Si", 0.8333, 0.6667, 0.3974], ["Si", 0.8333, 0.1667, 0.3974], ["C", 0.1667, 0.6667, 0.3829], ["C", 0.3333, 0.0, 0.3829], ["C", 0.1667, 0.1667, 0.3829], ["C", 0.3333, 0.5, 0.3829], ["C", 0.5, 0.8333, 0.3829], ["C", 0.5, 0.3333, 0.3829], ["C", 0.6667, 0.6667, 0.3829], ["C", 0.8333, 0.0, 0.3829], ["C", 0.6667, 0.1667, 0.3829], ["C", 0.8333, 0.5, 0.3829], ["C", 0.0, 0.8333, 0.3829], ["C", 0.0, 0.3333, 0.3829], ["H", 0.1667, 0.6667, 0.3584], ["H", 0.3333, 0.0, 0.3584], ["H", 0.1667, 0.1667, 0.3584], ["H", 0.3333, 0.5, 0.3584], ["H", 0.5, 0.8333, 0.3584], ["H", 0.5, 0.3333, 0.3584], ["H", 0.6667, 0.6667, 0.3584], ["H", 0.8333, 0.0, 0.3584], ["H", 0.6667, 0.1667, 0.3584], ["H", 0.8333, 0.5, 0.3584], ["H", 0.0, 0.8333, 0.3584], ["H", 0.0, 0.3333, 0.3584], ["Si", 0.998, 0.5007, 0.0002], ["Si", 0.1672, 0.8322, 0.001], ["Si", 0.001, 0.0007, 0.9994], ["Si", 0.1669, 0.3326, 0.0001], ["Si", 0.3293, 0.6628, 0.9998], ["Si", 0.3332, 0.1638, 0.9994], ["Si", 0.4988, 0.5012, 0.9998], ["Si", 0.6663, 0.8316, 0.0005], ["Si", 0.5015, 0.0, 0.9993], ["Si", 0.6658, 0.3318, 0.0003], ["Si", 0.8298, 0.6629, 0.9997], ["Si", 0.8334, 0.164, 0.9992], ["C", 0.1655, 0.6653, 0.0148], ["C", 0.3347, 0.999, 0.0144], ["C", 0.1675, 0.1662, 0.0141], ["C", 0.3322, 0.4988, 0.0145], ["C", 0.4982, 0.8313, 0.0134], ["C", 0.4989, 0.333, 0.0135], ["C", 0.6659, 0.6657, 0.0146], ["C", 0.8336, 0.9986, 0.0142], ["C", 0.6677, 0.1659, 0.014], ["C", 0.8315, 0.4984, 0.0146], ["C", 0.9985, 0.8319, 0.0134], ["C", 0.9992, 0.3328, 0.0134], ["Si", 0.1665, 0.6663, 0.0578], ["Si", 0.3339, 0.9999, 0.0576], ["Si", 0.167, 0.1665, 0.0575], ["Si", 0.3331, 0.4997, 0.0577], ["Si", 0.4993, 0.8329, 0.0573], ["Si", 0.4995, 0.3332, 0.0573], ["Si", 0.6665, 0.6664, 0.0577], ["Si", 0.8335, 0.9997, 0.0575], ["Si", 0.667, 0.1664, 0.0575], ["Si", 0.8329, 0.4996, 0.0578], ["Si", 0.9993, 0.833, 0.0573], ["Si", 0.9996, 0.3331, 0.0573], ["C", 0.1667, 0.5, 0.072], ["C", 0.3333, 0.8333, 0.072], ["C", 0.1667, 1.0, 0.072], ["C", 0.3333, 0.3333, 0.072], ["C", 0.5, 0.6667, 0.072], ["C", 0.5, 0.1667, 0.072], ["C", 0.6667, 0.5, 0.072], ["C", 0.8333, 0.8333, 0.072], ["C", 0.6667, 1.0, 0.072], ["C", 0.8333, 0.3333, 0.072], ["C", 0.0, 0.6667, 0.072], ["C", 0.0, 0.1667, 0.072], ["Si", 0.1667, 0.5, 0.1155], ["Si", 0.3333, 0.8333, 0.1155], ["Si", 0.1667, 1.0, 0.1155], ["Si", 0.3333, 0.3333, 0.1155], ["Si", 0.5, 0.6667, 0.1155], ["Si", 0.5, 0.1667, 0.1155], ["Si", 0.6667, 0.5, 0.1155], ["Si", 0.8333, 0.8333, 0.1155], ["Si", 0.6667, 1.0, 0.1155], ["Si", 0.8333, 0.3333, 0.1155], ["Si", 0.0, 0.6667, 0.1155], ["Si", 0.0, 0.1667, 0.1155], ["C", 0.1667, 0.6667, 0.1299], ["C", 0.3333, 0.0, 0.1299], ["C", 0.1667, 0.1667, 0.1299], ["C", 0.3333, 0.5, 0.1299], ["C", 0.5, 0.8333, 0.1299], ["C", 0.5, 0.3333, 0.1299], ["C", 0.6667, 0.6667, 0.1299], ["C", 0.8333, 0.0, 0.1299], ["C", 0.6667, 0.1667, 0.1299], ["C", 0.8333, 0.5, 0.1299], ["C", 0.0, 0.8333, 0.1299], ["C", 0.0, 0.3333, 0.1299], ["Si", 0.1667, 0.6667, 0.1732], ["Si", 0.3333, 0.0, 0.1732], ["Si", 0.1667, 0.1667, 0.1732], ["Si", 0.3333, 0.5, 0.1732], ["Si", 0.5, 0.8333, 0.1732], ["Si", 0.5, 0.3333, 0.1732], ["Si", 0.6667, 0.6667, 0.1732], ["Si", 0.8333, 0.0, 0.1732], ["Si", 0.6667, 0.1667, 0.1732], ["Si", 0.8333, 0.5, 0.1732], ["Si", 0.0, 0.8333, 0.1732], ["Si", 0.0, 0.3333, 0.1732], ["C", 1.0, 0.5, 0.1875], ["C", 0.1667, 0.8333, 0.1875], ["C", 0.0, 0.0, 0.1875], ["C", 0.1667, 0.3333, 0.1875], ["C", 0.3333, 0.6667, 0.1875], ["C", 0.3333, 0.1667, 0.1875], ["C", 0.5, 0.5, 0.1875], ["C", 0.6667, 0.8333, 0.1875], ["C", 0.5, 1.0, 0.1875], ["C", 0.6667, 0.3333, 0.1875], ["C", 0.8333, 0.6667, 0.1875], ["C", 0.8333, 0.1667, 0.1875], ["Si", 1.0, 0.5, 0.2309], ["Si", 0.1667, 0.8333, 0.2309], ["Si", 0.0, 0.0, 0.2309], ["Si", 0.1667, 0.3333, 0.2309], ["Si", 0.3333, 0.6667, 0.2309], ["Si", 0.3333, 0.1667, 0.2309], ["Si", 0.5, 0.5, 0.2309], ["Si", 0.6667, 0.8333, 0.2309], ["Si", 0.5, 1.0, 0.2309], ["Si", 0.6667, 0.3333, 0.2309], ["Si", 0.8333, 0.6667, 0.2309], ["Si", 0.8333, 0.1667, 0.2309], ["C", 0.1667, 0.6667, 0.2454], ["C", 0.3333, 0.0, 0.2454], ["C", 0.1667, 0.1667, 0.2454], ["C", 0.3333, 0.5, 0.2454], ["C", 0.5, 0.8333, 0.2454], ["C", 0.5, 0.3333, 0.2454], ["C", 0.6667, 0.6667, 0.2454], ["C", 0.8333, 0.0, 0.2454], ["C", 0.6667, 0.1667, 0.2454], ["C", 0.8333, 0.5, 0.2454], ["C", 0.0, 0.8333, 0.2454], ["C", 0.0, 0.3333, 0.2454], ["H", 0.1667, 0.6667, 0.2699], ["H", 0.3333, 0.0, 0.2699], ["H", 0.1667, 0.1667, 0.2699], ["H", 0.3333, 0.5, 0.2699], ["H", 0.5, 0.8333, 0.2699], ["H", 0.5, 0.3333, 0.2699], ["H", 0.6667, 0.6667, 0.2699], ["H", 0.8333, 0.0, 0.2699], ["H", 0.6667, 0.1667, 0.2699], ["H", 0.8333, 0.5, 0.2699], ["H", 0.0, 0.8333, 0.2699], ["H", 0.0, 0.3333, 0.2699], ["O", 0.8461, 0.1691, 0.6663], ["O", 0.796, 0.1509, 0.7857], ["O", 0.6352, 0.1798, 0.8384], ["O", 0.3321, 0.6706, 0.6673], ["O", 0.6718, 0.8299, 0.9025], ["O", 0.5574, 0.0427, 0.9024], ["Sc", 0.8104, 0.9935, 0.7544], ["Sc", 0.0146, 0.1795, 0.9326], ["O", 0.9885, 0.1757, 0.7371], ["O", 0.9456, 0.3379, 0.8454], ["O", 0.496, 0.6723, 0.7184], ["O", 0.8134, 0.6472, 0.9621], ["Sc", 0.1602, 0.9814, 0.934], ["O", 0.7971, 0.0249, 0.8414], ["O", 0.3112, 0.647, 0.9621], ["O", 0.9504, 0.8474, 0.85], ["O", 0.4925, 0.5331, 0.9035], ["Sc", 0.2428, 0.1986, 0.8773], ["O", 0.2925, 0.0327, 0.8421], ["Sc", 0.461, 0.1886, 0.8164], ["Y", 0.1652, 0.6264, 0.8085], ["O", 0.8303, 0.6718, 0.7796], ["O", 0.4941, 0.5053, 0.6673], ["Sc", 0.326, 0.4918, 0.9334], ["Y", 0.3349, 0.9098, 0.8756], ["Sc", 0.0102, 0.3686, 0.7513], ["O", 0.9878, 0.5188, 0.9036], ["Y", 0.0375, 0.1632, 0.6899], ["O", 0.6557, 0.8285, 0.6671], ["O", 0.2946, 0.64, 0.9026], ["Sc", 0.6161, 0.9806, 0.8171], ["O", 0.0138, 0.0135, 0.9615], ["O", 0.9925, 0.6678, 0.7303], ["O", 0.3125, 0.2068, 0.7913], ["O", 0.1406, 0.8354, 0.7897], ["O", 0.3339, 0.106, 0.904], ["O", 0.3323, 0.1631, 0.6666], ["O", 0.1554, 0.5032, 0.7212], ["O", 0.281, 0.5249, 0.8421], ["Sc", 0.3067, 0.9993, 0.6953], ["Sc", 0.9667, 0.1897, 0.8173], ["Sc", 0.9902, 0.8312, 0.7532], ["O", 0.1732, 0.8327, 0.6666], ["O", 0.6646, 0.3295, 0.9624], ["Sc", 0.7351, 0.2027, 0.879], ["O", 0.6545, 0.8385, 0.7863], ["Sc", 0.3196, 0.3861, 0.8153], ["O", 0.1763, 0.3389, 0.9012], ["O", 0.8431, 0.1197, 0.9029], ["O", 0.3357, 0.733, 0.7762], ["O", 0.4966, 0.5157, 0.9621], ["Sc", 0.4776, 0.6803, 0.7638], ["Sc", 0.8578, 0.9479, 0.8766], ["O", 0.8245, 0.6679, 0.6659], ["Sc", 0.1233, 0.4792, 0.8753], ["Sc", 0.6207, 0.4816, 0.8733], ["O", 0.5067, 0.1554, 0.7201], ["Sc", 0.6963, 0.6851, 0.8081], ["O", 0.6217, 0.6521, 0.8503], ["O", 0.4724, 0.8463, 0.8477], ["O", 0.169, 0.3333, 0.9622], ["O", 0.5163, 0.0112, 0.9614], ["O", 0.788, 0.6231, 0.9037], ["Sc", 0.6389, 0.1697, 0.7573], ["O", 0.1771, 0.3503, 0.6637], ["Sc", 0.6689, 0.9845, 0.9332], ["O", 0.2856, 0.3147, 0.7193], ["Sc", 0.1155, 0.6521, 0.697], ["O", 0.1699, 0.8311, 0.9633], ["Sc", 0.1814, 0.1832, 0.7568], ["O", 0.3342, 0.1493, 0.9617], ["O", 0.9619, 0.4788, 0.7844], ["O", 0.4916, 0.5426, 0.7916], ["Y", 0.498, 0.3426, 0.6994], ["O", 0.1403, 0.3408, 0.7864], ["Sc", 0.473, 0.6809, 0.8713], ["O", 0.6582, 0.3225, 0.6666], ["O", 0.4808, 0.0337, 0.7874], ["O", 0.4331, 0.3317, 0.8487], ["O", 0.9939, 0.5134, 0.9625], ["O", 0.0024, 0.5067, 0.6659], ["Sc", 0.3123, 0.4999, 0.6958], ["O", 0.5076, 0.0075, 0.6673], ["Sc", 0.3076, 0.8993, 0.7611], ["Sc", 0.7139, 0.7022, 0.6967], ["O", 0.0012, 0.9875, 0.6646], ["O", 0.667, 0.8301, 0.9626], ["O", 0.3231, 0.837, 0.7169], ["O", 0.6588, 0.0123, 0.7258], ["O", 0.6675, 0.3291, 0.9019], ["Sc", 0.8046, 0.51, 0.7513], ["O", 0.0536, 0.0475, 0.9025], ["O", 0.8422, 0.8595, 0.7277], ["O", 0.1367, 0.8149, 0.9055], ["O", 0.1352, 0.6814, 0.8533], ["O", 0.836, 0.1509, 0.9613], ["Sc", 0.6659, 0.6731, 0.9335], ["O", 0.7929, 0.518, 0.8452], ["O", 0.9965, 0.0102, 0.7828], ["O", 0.8105, 0.3241, 0.7305], ["O", 0.1936, 0.0029, 0.7352], ["Sc", 0.1575, 0.6689, 0.9346], ["Sc", 0.9633, 0.6803, 0.8731], ["Sc", 0.8051, 0.3775, 0.8173], ["O", 0.6532, 0.3343, 0.7843], ["Sc", 0.7005, 0.1915, 0.6926], ["O", 0.1226, 0.1714, 0.8395], ["Sc", 0.5089, 0.1714, 0.9327], ["Sc", 0.1055, 0.9729, 0.819], ["O", 0.6661, 0.525, 0.7233], ["Sc", 0.5057, 0.8463, 0.6955], ["Sc", 0.8199, 0.4838, 0.9333]]}, "definitions": "The barrier for holes is the channel's valence edge less the insulator's, and that for electrons is the insulator's conduction edge less the channel's. By our own rule, the glass's valence edge passes over one filled level for every 20 anions, which in oxides usually puts it 0.2 to 0.7 eV under the highest, and with nitrogen can put it further. Its conduction edge passes over up to as many empty levels that are spread over fewer than ten atoms.", "run_times": ["r²SCAN and HSE06 on the channel's crystal (8 atoms): 8 s on 16 vCPUs (Intel Xeon).", "melt, quench and vibrations of the glass with PET-MAD, 6 runs (105 atoms): 2,386 to 2,603 s each on 4 vCPUs (AMD EPYC).", "r²SCAN relaxation of the glass in the DFT code, 6 runs (105 atoms): 114 to 541 s each on 16 vCPUs (AMD EPYC, Intel Xeon).", "levels of the glass in the DFT code, once with HSE06 and twice with dielectric-dependent PBE0, 6 runs (105 atoms): 215 to 831 s each on 16 vCPUs (AMD EPYC, Intel Xeon).", "melt and quench of the insulator on the channel with PET-MAD, 10 runs (280 atoms): 1,102 to 3,342 s each on 16 vCPUs (AMD EPYC).", "r²SCAN relaxation of the stack in the DFT code, 10 runs (376 atoms): 159 to 550 s each on 16 vCPUs (AMD EPYC, Intel Xeon)."]}